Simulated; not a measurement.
{"formula": "MgGa2O4", "space_group": "Cm", "property": "relaxed structure and formation energy", "method": {"name": "r²SCAN", "program": "dft", "known_error": "On oxides and halides in our tests, it missed measured formation enthalpies by 0.07 eV per atom and volumes by 1% on average. Its competing phases and elements may have used any of our builds. Put on one zero, their energies agreed within 0.13 meV per atom in nine of ten, but about one magnetic run in fifty ended in another state."}, "notes": ["A learned potential took the relaxation's first steps, and DFT finished it. No distortion of lower symmetry was looked for, except any that an order of spins or orbitals brings, so the crystal may be unstable against one.", "The hull is built from a list of measured and predicted phases of these elements, in the same method. Most of those were relaxed by a learned potential and then loosely by DFT, which in a few left the potential's cell as it was.", "A label such as Mg1 counts that element's sites, in the structure's order.", "The formation energy is relative to hcp Mg, α-Ga and O₂ molecules.", "The relaxed crystal is itself among the listed phases, one from the Materials Project.", "The gap in r²SCAN is typically 20 to 30% too narrow, by our tests."], "structure": {"cell": {"a": 10.115, "b": 5.895, "c": 14.3, "beta": 90.08}, "sites": [["Mg", "2a", 0, 0, 0], ["Mg", "2a", 0.0052, 0, 0.6243], ["Mg", "2a", 0.1666, 0, 0.1664], ["Mg", "2a", 0.3327, 0, 0.3331], ["Mg", "2a", 0.5007, 0, 0.4984], ["Mg", "2a", 0.8347, 0, 0.834], ["Ga", "2a", 0.327, 0, 0.7068], ["Ga", "2a", 0.3402, 0, 0.9573], ["Ga", "2a", 0.6604, 0, 0.0444], ["Ga", "2a", 0.6666, 0, 0.6616], ["Ga", "2a", 0.6727, 0, 0.2868], ["Ga", "2a", 0.9932, 0, 0.3778], ["Ga", "4b", 0.0827, 0.247, 0.8342], ["Ga", "4b", 0.2487, 0.2527, 0.4985], ["Ga", "4b", 0.4166, 0.2499, 0.1667], ["O", "2a", 0.0073, 0, 0.7627], ["O", "2a", 0.1644, 0, 0.9129], ["O", "2a", 0.1705, 0, 0.4211], ["O", "2a", 0.3293, 0, 0.5766], ["O", "2a", 0.3379, 0, 0.0889], ["O", "2a", 0.4946, 0, 0.2445], ["O", "2a", 0.5077, 0, 0.7509], ["O", "2a", 0.6618, 0, 0.9103], ["O", "2a", 0.67, 0, 0.4177], ["O", "2a", 0.821, 0, 0.5782], ["O", "2a", 0.8381, 0, 0.0871], ["O", "2a", 0.9954, 0, 0.2445], ["O", "4b", 0.075, 0.2413, 0.0868], ["O", "4b", 0.096, 0.2701, 0.5796], ["O", "4b", 0.2417, 0.2641, 0.7504], ["O", "4b", 0.2584, 0.2408, 0.2448], ["O", "4b", 0.4078, 0.2418, 0.4204], ["O", "4b", 0.4242, 0.2568, 0.9131]], "relaxed_in": "r²SCAN", "before_relaxation": {"source": "a calculated one from the Alexandria database", "space_group": "Cm", "cell": {"a": 10.243, "b": 5.981, "c": 14.494, "beta": 90.1}, "sites": [["Mg", "2a", 0, 0, 0], ["Mg", "2a", 0.0058, 0, 0.6246], ["Mg", "2a", 0.1669, 0, 0.1662], ["Mg", "2a", 0.3331, 0, 0.3329], ["Mg", "2a", 0.5012, 0, 0.498], ["Mg", "2a", 0.8346, 0, 0.8342], ["Ga", "2a", 0.3266, 0, 0.7069], ["Ga", "2a", 0.3408, 0, 0.9571], ["Ga", "2a", 0.66, 0, 0.0446], ["Ga", "2a", 0.6668, 0, 0.6614], ["Ga", "2a", 0.6736, 0, 0.2861], ["Ga", "2a", 0.9932, 0, 0.3776], ["Ga", "4b", 0.0826, 0.2468, 0.8345], ["Ga", "4b", 0.2489, 0.2532, 0.4983], ["Ga", "4b", 0.4169, 0.2498, 0.1664], ["O", "2a", 0.0071, 0, 0.7629], ["O", "2a", 0.1644, 0, 0.9133], ["O", "2a", 0.1711, 0, 0.4209], ["O", "2a", 0.3301, 0, 0.5766], ["O", "2a", 0.3377, 0, 0.0889], ["O", "2a", 0.4948, 0, 0.2448], ["O", "2a", 0.5078, 0, 0.7506], ["O", "2a", 0.662, 0, 0.9102], ["O", "2a", 0.67, 0, 0.4172], ["O", "2a", 0.8215, 0, 0.5781], ["O", "2a", 0.8383, 0, 0.0869], ["O", "2a", 0.9962, 0, 0.2445], ["O", "4b", 0.0754, 0.2407, 0.0868], ["O", "4b", 0.096, 0.27, 0.5793], ["O", "4b", 0.242, 0.2645, 0.7503], ["O", "4b", 0.2586, 0.2402, 0.2449], ["O", "4b", 0.4085, 0.2414, 0.4203], ["O", "4b", 0.4239, 0.2573, 0.9133]]}}, "values": {"formation_energy_eV_per_atom": -2.381, "energy_above_hull_meV_per_atom": 12, "cohesive_energy_eV_per_atom": 5.06, "band_gap_eV": 3.47, "gap_is_direct": true, "least_direct_gap_eV": 3.47, "density_g_per_cm3": 5.32, "volume_Å3_per_atom": 10.15, "magnetic_order": "none", "dimensions_of_bonding": 3, "is_polar": true, "nearest_neighbours_Å": {"Ga–O": 1.85, "Mg–O": 1.95}, "neighbours": {"Mg1, Mg3, Mg4, Mg5 and Mg6": "6 O at 2.02 to 2.08 Å [MgO₆ octahedron, angles 84 to 96°]", "Mg2": "4 O (2 at 1.95 and 2 at 1.98 Å) [MgO₄ tetrahedron]", "Ga1, Ga3, Ga5 and Ga6": "4 O at 1.85 to 1.93 Å [GaO₄ tetrahedron]", "Ga2": "4 O (2 at 1.85, 1 at 1.88 and 1 at 1.89 Å) [GaO₄ tetrahedron]", "Ga4, Ga7, Ga8 and Ga9": "6 O at 1.93 to 2.05 Å [GaO₆ octahedron, angles 84 to 95°]", "O1 and O14": "2 Ga at 1.93 to 1.94 Å and 2 Mg at 1.95 to 2.03 Å", "O2, O3, O4, O5, O6, O8, O9, O10, O11, O12 and O15": "3 Ga at 1.86 to 2.03 Å and 1 Mg at 1.98 to 2.08 Å", "O7": "4 Ga (1 at 1.93 and 3 at 2.05 Å)", "O13, O16, O17 and O18": "2 Ga at 1.85 to 1.97 Å and 2 Mg at 2.03 to 2.05 Å"}, "shortest_distances_of_other_pairs_Å": {"Mg–Ga": 2.87, "Ga–Ga": 2.87, "Mg–Mg": 2.9}, "lowest_mixture_of_other_formulas": [{"formula": "Ga2O3", "space_group": "C2/m", "share_of_atoms": 0.714, "formation_energy_eV_per_atom": -2.087, "structure_is_from": "the Materials Project"}, {"formula": "MgO", "space_group": "Fm-3m", "share_of_atoms": 0.286, "formation_energy_eV_per_atom": -2.973, "structure_is_from": "the Materials Project"}], "energy_above_that_mixture_meV_per_atom": -41}, "measured": ["Measured on MgGa2O4 (spinel, Fd-3m): density 5.317 g/cm³ (single crystal, X-ray density).", "Measured on MgGa2O4 (inverse spinel, Fd-3m): density 5.33 g/cm³.", "Measured on MgGa2O4 (spinel, Fd-3m): density 5.298 g/cm³ (X-ray density)."], "notes_on_the_results": {"notes": ["Through its 4 to 6 O, each Mg shares edges with 0 to 2 Mg and 0 to 5 Ga, and corners with 0 to 3 Mg (Mg–O–Mg 120 to 121°) and 4 to 9 Ga. Through its 4 to 6 O, each Ga shares edges with 0 to 4 Mg and 0 to 4 Ga, and corners with 0 to 6 Mg and 3 to 9 Ga (Ga–O–Ga 122 to 125°).", "The crystal lies 12 meV per atom above another structure of this formula, one from OQMD in space group P4_122. That structure has a formation energy of −2.393 eV per atom and 10.1 Å³ per atom, and is listed with 28 atoms in its primitive cell. On its own mesh of k-points, that structure's gap is 3.7 eV in r²SCAN.", "No moments survive from a start with parallel spins.", "The band gap is direct, at Γ."]}, "run_times": {"relaxation_and_ground_state": ["The learned potential PET-MAD, first guess at the structure, which DFT may not use (42 atoms): 19 s on 4 vCPUs (AMD EPYC).", "r²SCAN single point, 2 runs (42 atoms): 20 s (24 k-points, spin-polarised) and 27 s (96 k-points) on 16 vCPUs (AMD EPYC).", "r²SCAN relaxation (42 atoms, 24 k-points, 4 steps): 17 s on 16 vCPUs (AMD EPYC).", "r²SCAN single point with band energies, 2 runs (42 atoms, 24 k-points): 12 s (bands at 5 k-points) and 32 s (bands at 49 k-points) on 16 vCPUs (AMD EPYC).", "Together these used 30 vCPU-minutes."]}}